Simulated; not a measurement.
{"material": "Pt(001) on Ti-ended Ti₂AlN(0001) (211 MAX structure)", "family": "metal films on ceramics with which they would react", "design": {"metal": "Pt(001)", "substrate": "Ti2AlN(0001):Ti"}, "interface": "Pt(001) on Ti-ended Ti₂AlN(0001) (211 MAX structure)", "metal_structure": "fcc", "model": "A clean film on a clean face, at 0 K. It is strained to a common cell with at least six of its atoms to a layer, and never to a smaller one or a multiple of that, even where the two lattices match, so it usually meets the face at many different sites. The work of adhesion is the work to part them, or twice the metal's surface energy if that is less. The contact angle follows from it by the Young–Dupré equation.", "method": "r²SCAN+rVV10 with PAW at 450 eV, in the DFT code. The learned potential PET-MAD searched for the face's reconstruction and the film's placing, and DFT relaxed the lowest that it found, with the ceramic's lower half held and the film's outer layers rigid. There is no dipole correction. Each material's crystal and surface energy, and an insulator's band edges, were calculated once beforehand, and aren't among this design's timed runs.", "check_against_measurements": {"summary": "This method failed its check. On 45 pairs that would react, changes in the work of adhesion were 1.3 J/m² from those of liquid drops, mostly read at second hand, where 0.45 was allowed and predicting none gives 0.94. Under half of the large changes had the right sign. The drops' works were divided by 0.78, for temperature. A real drop lies on the products of its reaction, while this film lies on the unreacted crystal. The angle was not scored, and the height and any barrier are unchecked.", "properties": {}}, "warnings": ["This face's ending names its highest atoms, or an ionic crystal's highest cation, which needn't make up its whole outer plane."], "work_of_adhesion_J_per_m2": 5.0, "work_to_part_J_per_m2": 6.56, "work_to_part_before_sides_relax_J_per_m2": 6.97, "work_to_part_by_PET_MAD_J_per_m2": 5.98, "given_back_as_sides_relax_J_per_m2": {"film": 0.32, "ceramic": 0.09}, "contact_angle_degrees": 0, "metal_surface_energy_J_per_m2": 2.5, "ceramic_surface_energy_mean_of_both_faces_J_per_m2": 2.55, "first_layer_above_highest_ceramic_atom_angstrom": 2.0, "first_layer_to_nearest_ceramic_atom": {"Pt–Al": {"least_angstrom": 6.71, "mean_angstrom": 6.79, "film_atoms": 12, "film_atoms_near_the_least": 12, "near_means_within_angstrom": 0.35}, "Pt–Ti": {"least_angstrom": 2.4, "mean_angstrom": 2.49, "film_atoms": 12, "film_atoms_near_the_least": 12, "near_means_within_angstrom": 0.35}, "Pt–N": {"least_angstrom": 3.28, "mean_angstrom": 3.44, "film_atoms": 12, "film_atoms_near_the_least": 12, "near_means_within_angstrom": 0.35}}, "in_the_top_angstrom_of_a_cell_of_the_bare_face": "1 Ti", "area_angstrom2": 91.7, "film_principal_strains": [0.0307, -0.0375], "angle_as_laid_between_film_shortest_in_plane_bond_and_face_shortest_repeat_degrees": 13.9, "k_mesh": [3, 3, 1], "crystals": ["Ti₂AlN is indexed in P63/mmc, with a = 2.971 Å, c = 13.601 Å, as DFT relaxed it. It started from the Materials Project's entry mp-4978, which PET-MAD relaxed first."], "structure_relaxed_by_PET_MAD": {"cell_angstrom": [[-8.913, 0.0, 0.0], [2.971, -10.292, 0.0], [0.0, 0.0, 30.577]], "elements": ["Al", "Al", "Al", "Al", "Al", "Al", "Al", "Al", "Al", "Al", "Al", "Al", "Ti", "Ti", "Ti", "Ti", "Ti", "Ti", "Ti", "Ti", "Ti", "Ti", "Ti", "Ti", "N", "N", "N", "N", "N", "N", "N", "N", "N", "N", "N", "N", "Ti", "Ti", "Ti", "Ti", "Ti", "Ti", "Ti", "Ti", "Ti", "Ti", "Ti", "Ti", "Al", "Al", "Al", "Al", "Al", "Al", "Al", "Al", "Al", "Al", "Al", "Al", "Ti", "Ti", "Ti", "Ti", "Ti", "Ti", "Ti", "Ti", "Ti", "Ti", "Ti", "Ti", "N", "N", "N", "N", "N", "N", "N", "N", "N", "N", "N", "N", "Ti", "Ti", "Ti", "Ti", "Ti", "Ti", "Ti", "Ti", "Ti", "Ti", "Ti", "Ti", "Pt", "Pt", "Pt", "Pt", "Pt", "Pt", "Pt", "Pt", "Pt", "Pt", "Pt", "Pt", "Pt", "Pt", "Pt", "Pt", "Pt", "Pt", "Pt", "Pt", "Pt", "Pt", "Pt", "Pt", "Pt", "Pt", "Pt", "Pt", "Pt", "Pt", "Pt", "Pt", "Pt", "Pt", "Pt", "Pt", "Pt", "Pt", "Pt", "Pt", "Pt", "Pt", "Pt", "Pt", "Pt", "Pt", "Pt", "Pt"], "positions_angstrom": [[-4.456, -6.004, 5.5], [-5.942, -3.431, 5.5], [-7.427, -0.858, 5.5], [-1.485, -6.004, 5.5], [-2.971, -3.431, 5.5], [-4.456, -0.858, 5.5], [-2.971, -8.576, 5.5], [1.486, -6.004, 5.5], [0.0, -3.431, 5.5], [-1.485, -0.858, 5.5], [0.0, -8.576, 5.5], [-5.942, -8.576, 5.5], [-2.971, -6.861, 7.725], [-4.456, -4.288, 7.725], [-5.942, -1.715, 7.725], [0.0, -6.861, 7.725], [-1.485, -4.288, 7.725], [-2.971, -1.715, 7.725], [-1.485, -9.434, 7.725], [-5.942, -6.861, 7.725], [-7.427, -4.288, 7.725], [0.0, -1.715, 7.725], [1.486, -9.434, 7.725], [-4.456, -9.434, 7.725], [-4.456, -7.719, 8.906], [-5.942, -5.146, 8.906], [-7.427, -2.573, 8.906], [-1.485, -7.719, 8.906], [-2.971, -5.146, 8.906], [-4.456, -2.573, 8.906], [-5.942, -0.0, 8.906], [1.486, -7.719, 8.906], [0.0, -5.146, 8.906], [-1.485, -2.573, 8.906], [-2.971, -0.0, 8.906], [0.0, -0.0, 8.906], [-4.456, -6.003, 10.068], [-5.942, -3.43, 10.068], [-7.427, -0.858, 10.068], [-1.485, -6.003, 10.068], [-2.971, -3.43, 10.068], [-4.456, -0.858, 10.068], [-2.971, -8.576, 10.068], [1.486, -6.003, 10.068], [0.0, -3.43, 10.068], [-1.486, -0.858, 10.068], [0.0, -8.576, 10.068], [-5.942, -8.576, 10.068], [-2.969, -6.855, 12.308], [-4.443, -4.294, 12.305], [-5.934, -1.724, 12.292], [-0.007, -6.851, 12.305], [-1.479, -4.292, 12.31], [-2.971, -1.727, 12.296], [-1.492, -9.432, 12.296], [-5.94, -6.848, 12.298], [-7.42, -4.287, 12.301], [-0.001, -1.722, 12.293], [1.473, -9.426, 12.291], [-4.454, -9.428, 12.29], [-4.443, -6.012, 14.548], [-5.908, -3.448, 14.53], [-7.416, -0.872, 14.499], [-1.485, -5.998, 14.58], [-2.938, -3.453, 14.557], [-4.45, -0.876, 14.516], [-2.983, -8.583, 14.53], [1.475, -5.999, 14.542], [0.018, -3.428, 14.549], [-1.5, -0.851, 14.518], [-0.029, -8.56, 14.536], [-5.966, -8.57, 14.505], [-4.48, -7.742, 15.692], [-5.928, -5.163, 15.716], [-7.394, -2.565, 15.705], [-1.506, -7.716, 15.71], [-2.938, -5.162, 15.752], [-4.402, -2.602, 15.711], [-5.952, -0.032, 15.682], [1.446, -7.706, 15.669], [0.006, -5.13, 15.716], [-1.451, -2.56, 15.704], [-2.992, 0.01, 15.674], [-0.043, 0.02, 15.613], [-2.989, -6.916, 16.935], [-4.403, -4.333, 16.913], [-5.873, -1.76, 16.849], [-0.028, -6.827, 16.956], [-1.426, -4.245, 16.984], [-2.938, -1.711, 16.849], [-1.53, -9.463, 16.844], [-5.959, -6.881, 16.832], [-7.382, -4.263, 16.844], [0.037, -1.64, 16.816], [1.42, -9.382, 16.854], [-4.504, -9.492, 16.798], [-6.368, -12.713, 19.071], [-3.835, -11.497, 19.027], [-9.877, -10.942, 18.939], [-5.401, -15.239, 19.028], [-2.868, -14.068, 18.949], [-9.011, -13.5, 18.955], [-4.344, -17.761, 18.964], [-1.753, -16.567, 18.946], [-7.979, -16.022, 19.023], [-6.176, -9.96, 18.871], [-0.657, -19.044, 18.948], [-6.949, -18.532, 18.996], [-7.969, -11.698, 21.031], [-5.231, -10.829, 21.241], [-2.412, -9.915, 21.114], [-7.191, -14.29, 21.143], [-4.479, -13.393, 21.103], [-1.773, -12.508, 21.068], [-6.32, -16.856, 21.134], [-3.625, -15.957, 21.069], [-0.967, -15.06, 21.118], [-5.502, -19.422, 21.056], [-2.78, -18.518, 21.062], [-0.13, -17.607, 21.155], [-6.148, -12.531, 23.114], [-3.425, -11.673, 23.114], [-9.614, -10.815, 23.114], [-5.405, -15.104, 23.114], [-2.682, -14.246, 23.114], [-8.871, -13.388, 23.114], [-4.662, -17.676, 23.114], [-1.939, -16.819, 23.114], [-8.129, -15.961, 23.114], [-6.891, -9.958, 23.114], [-1.196, -19.392, 23.114], [-7.386, -18.534, 23.114], [-7.881, -11.673, 25.077], [-5.158, -10.815, 25.077], [-2.434, -9.958, 25.077], [-7.138, -14.246, 25.077], [-4.415, -13.388, 25.077], [-1.692, -12.531, 25.077], [-6.396, -16.819, 25.077], [-3.672, -15.961, 25.077], [-0.949, -15.104, 25.077], [-5.653, -19.392, 25.077], [-2.93, -18.534, 25.077], [-0.206, -17.676, 25.077]]}, "structure_relaxed_by_DFT": {"cell_angstrom": [[-8.913, 0.0, 0.0], [2.971, -10.292, 0.0], [0.0, 0.0, 30.577]], "elements": ["Al", "Al", "Al", "Al", "Al", "Al", "Al", "Al", "Al", "Al", "Al", "Al", "Ti", "Ti", "Ti", "Ti", "Ti", "Ti", "Ti", "Ti", "Ti", "Ti", "Ti", "Ti", "N", "N", "N", "N", "N", "N", "N", "N", "N", "N", "N", "N", "Ti", "Ti", "Ti", "Ti", "Ti", "Ti", "Ti", "Ti", "Ti", "Ti", "Ti", "Ti", "Al", "Al", "Al", "Al", "Al", "Al", "Al", "Al", "Al", "Al", "Al", "Al", "Ti", "Ti", "Ti", "Ti", "Ti", "Ti", "Ti", "Ti", "Ti", "Ti", "Ti", "Ti", "N", "N", "N", "N", "N", "N", "N", "N", "N", "N", "N", "N", "Ti", "Ti", "Ti", "Ti", "Ti", "Ti", "Ti", "Ti", "Ti", "Ti", "Ti", "Ti", "Pt", "Pt", "Pt", "Pt", "Pt", "Pt", "Pt", "Pt", "Pt", "Pt", "Pt", "Pt", "Pt", "Pt", "Pt", "Pt", "Pt", "Pt", "Pt", "Pt", "Pt", "Pt", "Pt", "Pt", "Pt", "Pt", "Pt", "Pt", "Pt", "Pt", "Pt", "Pt", "Pt", "Pt", "Pt", "Pt", "Pt", "Pt", "Pt", "Pt", "Pt", "Pt", "Pt", "Pt", "Pt", "Pt", "Pt", "Pt"], "positions_angstrom": [[-4.456, -6.004, 5.5], [-5.942, -3.431, 5.5], [-7.427, -0.858, 5.5], [-1.485, -6.004, 5.5], [-2.971, -3.431, 5.5], [-4.456, -0.858, 5.5], [-2.971, -8.576, 5.5], [1.486, -6.004, 5.5], [0.0, -3.431, 5.5], [-1.485, -0.858, 5.5], [0.0, -8.576, 5.5], [-5.942, -8.576, 5.5], [-2.971, -6.861, 7.725], [-4.456, -4.288, 7.725], [-5.942, -1.715, 7.725], [0.0, -6.861, 7.725], [-1.485, -4.288, 7.725], [-2.971, -1.715, 7.725], [-1.485, -9.434, 7.725], [-5.942, -6.861, 7.725], [-7.427, -4.288, 7.725], [0.0, -1.715, 7.725], [1.486, -9.434, 7.725], [-4.456, -9.434, 7.725], [-4.456, -7.719, 8.906], [-5.942, -5.146, 8.906], [-7.427, -2.573, 8.906], [-1.485, -7.719, 8.906], [-2.971, -5.146, 8.906], [-4.456, -2.573, 8.906], [-5.942, -0.0, 8.906], [1.486, -7.719, 8.906], [0.0, -5.146, 8.906], [-1.485, -2.573, 8.906], [-2.971, -0.0, 8.906], [0.0, -0.0, 8.906], [-4.456, -6.003, 10.068], [-5.942, -3.43, 10.068], [-7.427, -0.858, 10.068], [-1.485, -6.003, 10.068], [-2.971, -3.43, 10.068], [-4.456, -0.858, 10.068], [-2.971, -8.576, 10.068], [1.486, -6.003, 10.068], [0.0, -3.43, 10.068], [-1.486, -0.858, 10.068], [0.0, -8.576, 10.068], [-5.942, -8.576, 10.068], [-2.962, -6.859, 12.305], [-4.439, -4.297, 12.303], [-5.941, -1.729, 12.29], [-0.003, -6.854, 12.301], [-1.473, -4.299, 12.303], [-2.977, -1.737, 12.291], [-1.494, -9.44, 12.294], [-5.939, -6.844, 12.296], [-7.421, -4.285, 12.298], [-0.008, -1.722, 12.289], [1.469, -9.43, 12.288], [-4.462, -9.43, 12.289], [-4.446, -6.014, 14.551], [-5.907, -3.452, 14.536], [-7.417, -0.875, 14.503], [-1.486, -6.0, 14.576], [-2.938, -3.456, 14.551], [-4.452, -0.878, 14.516], [-2.989, -8.584, 14.531], [1.478, -5.994, 14.544], [0.018, -3.428, 14.544], [-1.502, -0.857, 14.508], [-0.032, -8.565, 14.533], [-5.968, -8.568, 14.506], [-4.479, -7.747, 15.698], [-5.923, -5.165, 15.72], [-7.397, -2.566, 15.698], [-1.505, -7.721, 15.703], [-2.93, -5.171, 15.751], [-4.394, -2.602, 15.71], [-5.956, -0.025, 15.682], [1.44, -7.707, 15.665], [0.01, -5.131, 15.714], [-1.446, -2.562, 15.695], [-2.996, 0.006, 15.664], [-0.05, 0.024, 15.613], [-2.984, -6.923, 16.929], [-4.388, -4.338, 16.914], [-5.871, -1.755, 16.855], [-0.033, -6.826, 16.937], [-1.424, -4.244, 16.958], [-2.923, -1.712, 16.855], [-1.529, -9.465, 16.845], [-5.959, -6.892, 16.847], [-7.375, -4.253, 16.862], [0.034, -1.636, 16.821], [1.403, -9.387, 16.861], [-4.51, -9.497, 16.815], [-6.381, -12.716, 19.039], [-3.819, -11.526, 19.006], [-9.878, -10.911, 18.908], [-5.427, -15.252, 18.998], [-2.866, -14.094, 18.934], [-9.032, -13.463, 18.938], [-4.39, -17.768, 18.937], [-1.788, -16.58, 18.929], [-8.031, -15.984, 19.004], [-6.26, -9.971, 18.875], [-0.73, -19.066, 18.955], [-7.022, -18.5, 18.978], [-7.933, -11.672, 20.997], [-5.196, -10.817, 21.196], [-2.408, -9.921, 21.081], [-7.17, -14.278, 21.101], [-4.46, -13.377, 21.06], [-1.742, -12.506, 21.048], [-6.322, -16.84, 21.102], [-3.625, -15.95, 21.041], [-0.951, -15.064, 21.088], [-5.532, -19.415, 21.026], [-2.795, -18.521, 21.019], [-0.124, -17.609, 21.113], [-6.132, -12.521, 23.049], [-3.409, -11.663, 23.049], [-9.598, -10.806, 23.049], [-5.39, -15.094, 23.049], [-2.666, -14.236, 23.049], [-8.856, -13.379, 23.049], [-4.647, -17.667, 23.049], [-1.923, -16.809, 23.049], [-8.113, -15.952, 23.049], [-6.875, -9.948, 23.049], [-1.181, -19.382, 23.049], [-7.37, -18.524, 23.049], [-7.865, -11.663, 25.012], [-5.142, -10.806, 25.012], [-2.419, -9.948, 25.012], [-7.123, -14.236, 25.012], [-4.399, -13.379, 25.012], [-1.676, -12.521, 25.012], [-6.38, -16.809, 25.012], [-3.656, -15.952, 25.012], [-0.933, -15.094, 25.012], [-5.637, -19.382, 25.012], [-2.914, -18.524, 25.012], [-0.19, -17.667, 25.012]]}, "work_of_adhesion_is_capped": "The calculated work to part is larger than the metal's own work of cohesion, so the work of adhesion is the latter. The work to part is the interface's, and a margin of under about 0.1 J/m² doesn't settle which would break first.", "notes_on_the_results": {"warnings": ["By PET-MAD's energies of known phases, these two would react, by 0.58 eV an atom. This is their contact before any new phase has grown."]}, "run_times": ["search of a film's placings with PET-MAD (144 atoms): 91 s on 16 vCPUs (Intel Xeon).", "r²SCAN+rVV10 relaxation of a slab, 5 runs (48 to 144 atoms): 36 to 697 s each on 16 vCPUs (AMD EPYC, Intel Xeon)."]}